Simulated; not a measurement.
{"formula": "SrCaFeNbO6", "space_group": "F-43m", "property": "electric field gradients and quadrupole couplings", "method": {"name": "r²SCAN+U (U = 2.5 eV on Fe)", "program": "dft", "known_error": "In our tests on 74 crystals, none a known magnet or with a U, 83 quadrupole couplings lay typically 10% from the measured ones, but small ones can be far off, and in four salts with nearly degenerate d orbitals Fe's Mössbauer splittings were mostly 1.6 to 3 times too large."}, "notes": ["The gradients are for atoms at rest. Vzz is the tensor's principal value of largest size. A coupling is the size of eQVzz/h, for the isotope's tabulated quadrupole moment Q (Stone, IAEA, INDC(NDS)-0833, 2021).", "The gradients are those of the magnetic state, whose order, uneven filling of the orbitals or slight distortion can give a site a gradient or an asymmetry that the structure's symmetry forbids. Where it makes a site's atoms differ, the largest is given. An NQR line leaves out the hyperfine field of that order, which would split it.", "The remaining notes are on the crystal's structure and ground state.", "In our tests on oxides, the gap in r²SCAN with a U missed measured ones by 0.5 eV on average, and was about as often too wide as too narrow.", "r²SCAN+U can choose the wrong magnetic order, or give one to a crystal that really has none."], "caution": "Some of these results are doubtful; see the notes after them.", "structure": {"cell": {"a": 7.909}, "sites": [["Sr", "4a", 0, 0, 0], ["Ca", "4b", 0.5, 0.5, 0.5], ["Fe", "4c", 0.25, 0.25, 0.25], ["Nb", "4d", 0.75, 0.75, 0.75], ["O", "24g", 0.5013, 0.25, 0.25]], "relaxed_in": "r²SCAN+U (U = 2.5 eV on Fe)", "starting_structure": "a calculated one from the Materials Project"}, "values": {"sites": {"Sr": {"Vzz_1e21_V_per_m2": 0.0}, "Ca": {"Vzz_1e21_V_per_m2": 0.0}, "Fe": {"Vzz_1e21_V_per_m2": 0.0}, "Nb": {"Vzz_1e21_V_per_m2": -0.114, "asymmetry": 0.0, "isotope": "93Nb", "quadrupole_coupling_size_MHz": 0.881, "highest_NQR_line_MHz": 0.147}, "O": {"Vzz_1e21_V_per_m2": 1.2, "asymmetry": 0.98, "isotope": "17O", "quadrupole_coupling_size_MHz": 0.743, "highest_NQR_line_MHz": 0.197}}}, "ground_state": {"method": "r²SCAN+U", "program": "dft", "energy_above_hull_meV_per_atom": 59, "magnetic_order": "antiferromagnetic"}, "notes_on_the_results": {"notes": ["By Löwdin's projections, O's p orbital along the axis of Vzz holds 1.66 electrons, and the two across it 1.69 each on average. These counts move charge from anions to cations, so they compare only between sites with like neighbours, and to about 0.03 electron. In our tests an imbalance of under 0.2 electron followed the gradient poorly.", "Where the asymmetry is near 1, Vzz's sign and axis say little."]}, "run_times": {"this_property": ["r²SCAN+U single point with electric field gradients (20 atoms, 196 k-points, spin-polarised): 27 s on 16 vCPUs (AMD EPYC).", "r²SCAN+U single point (20 atoms, 196 k-points, spin-polarised): 31 s on 16 vCPUs (AMD EPYC).", "Together these used 15 vCPU-minutes."]}}